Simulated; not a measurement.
{"formula": "Tl3Y2PuSe6", "space_group": "C2/m", "property": "refractive index and optical absorption", "method": {"name": "r²SCAN+rVV10 by independent particles, moved to HSE06's gap, without excitons, local fields, phonons or spin–orbit coupling", "program": "dft", "known_error": "We have no test on magnets, and in our tests on 54 other crystals with direct gaps over 1.2 eV, it missed the refractive index measured below the gap by 3% on average."}, "notes": ["Spin–orbit coupling, which is left out, splits a partly filled f shell, and may change the gap and this spectrum markedly.", "The onsets share the error of HSE06's gap. We have no test on such magnets, and in our tests on four magnetic dioxides of actinides HSE06 missed the measured gap by 0.3 eV on average.", "Coordinates of k are in the reciprocal axes of the conventional cell.", "The remaining notes are on the crystal's structure and ground state.", "A partly filled 5f shell has several states in r²SCAN, and a calculation can end in one that is up to 0.1 eV per atom above the lowest, with another gap and another ranking of the magnetic orders.", "r²SCAN puts the filled 5f levels of plutonium too high and the empty ones too low, so the real gap may be much wider than r²SCAN's.", "r²SCAN+rVV10 can choose the wrong magnetic order, or give one to a crystal that really has none."], "caution": "Some of these results are doubtful; see the notes after them.", "values": {"refractive_index_at_long_wavelengths": 2.58, "electronic_permittivity": 6.68, "refractive_index_at_589_nm": 2.77, "refractive_index_at_589_nm_by_polarisation": {"at 5° from a": 2.75, "nearly perpendicular to the ab plane": 2.77, "along b": 2.78}, "birefringence_at_long_wavelengths": 0.032, "birefringence_at_589_nm": 0.023, "abbe_number": null, "onset_of_direct_absorption_at_1_per_μm_eV": 2.3, "onset_above_band_gap_eV": 0.47, "onset_of_direct_absorption_at_10_per_μm_eV": 3.51, "direct_absorption_at_589_nm_per_μm": 0, "efficiency_of_an_ideal_solar_cell_0.5_μm_thick_by_direct_absorption_percent": 9.7}, "structure": {"cell": {"a": 7.257, "b": 12.516, "c": 8.029, "beta": 107.43}, "sites": [["Tl", "2a", 0, 0, 0], ["Tl", "4g", 0, 0.3342, 0], ["Y", "4h", 0, 0.1667, 0.5], ["Pu", "2d", 0, 0.5, 0.5], ["Se", "4i", 0.2298, 0, 0.7063], ["Se", "8j", 0.2385, 0.3309, 0.7075]], "relaxed_in": "r²SCAN+rVV10", "starting_structure": "a calculated one from the Alexandria database"}, "ground_state": {"method": "r²SCAN+rVV10", "program": "dft", "energy_above_hull_meV_per_atom": 0, "magnetic_order": "ferromagnetic", "kind_of_order_is_decided_in_this_method": false}, "notes_on_the_results": {"notes": ["Every transition is moved up by 1.24 eV, which makes the least direct gap 2.16 eV, as in HSE06. The band gap in HSE06 is 1.83 eV, and without a phonon or the flip of a spin nothing is absorbed between the two.", "The transition across r²SCAN+rVV10's least direct gap, at the zone-boundary point k = (0, 1, 0.5), is forbidden or nearly so: its Kane energy 2|p|²/m is under 0.01 eV. The first transition at that point whose mean Kane energy is 1 eV or more lies 1.84 eV higher.", "Some polarisation reaches 1 per μm at 2.27 eV, and at 2.63 eV all of them do, a spread of 0.36 eV. The first polarisation lies along b and the last nearly perpendicular to the ab plane, 90° apart. In between, the strongest absorption falls back to 0.53 per μm, at 2.46 eV.", "Up to 9 eV, the mean ε₂, smoothed by 0.1 eV, has a peak of 15 at 5.6 eV.", "The mean index rises by 0.1594 from 656 to 486 nm, for an Abbe number of 11.1, which doesn't count, since the crystal absorbs at or near those wavelengths.", "Sunlight (AM1.5G) offers 18.8 mA/cm² above the band gap of 1.83 eV, of which a film 500 nm thick on a mirror, with no reflection at its front, absorbs 7.0 by direct transitions. With only the radiative loss of a perfect absorber with that gap, a film's efficiency would be 9.7%. That is as uncertain as the absorption near the edge.", "The shift exceeds the gap that it corrects, so the strength of the absorption near the edge is uncertain. Where that absorption is strong, the index is uncertain too, even at long wavelengths. In a magnet one shift for all transitions is crude, and those within an ion's own shell, which colour many such crystals, are missing. With Tl and Pu, spin–orbit coupling could lower the edge by anything from almost nothing to about 1.2 eV, and no value from this spectrum is corrected for that. If p, d or f levels of Tl and Pu form a band edge, spin–orbit coupling mixes them, which can brighten a weak or forbidden transition, though not one that parity forbids, and can shrink the spread between polarisations. r²SCAN+rVV10 misplaces the f levels of Pu, so the transitions from or to them are unreliable.", "The remaining notes are on the crystal's structure and ground state.", "The ground state's moments on plutonium are the spins alone, without the orbital moments that spin–orbit coupling brings. The real moments on plutonium, and their order, may be quite different, or they may vanish.", "The magnetic order is undecided, since the lowest states are too close to rank with confidence."]}, "run_times": {"this_property": ["HSE06 single point with band energies, 2 runs (12 atoms, 3×3×3 k-mesh, bands at 9 k-points, spin-polarised): 14 to 43 min each on 16 vCPUs.", "PBEsol+U single point, 2 runs (12 atoms, 8 k-points, spin-polarised): 20 to 38 s each on 4 vCPUs (Intel Xeon).", "PBEsol+U search for the lowest filling of the orbitals (12 atoms, 8 k-points, spin-polarised, light settings): 3.9 min on 4 vCPUs (Intel Xeon).", "r²SCAN+rVV10 single point with independent-particle optics, 2 runs (12 atoms, 128 k-points, spin-polarised): 3.3 min (1 k-point for the optics, 42 empty bands) and 13 min (84 empty bands, k·p interpolation between the k-points) on 16 vCPUs (Intel Xeon).", "Together these used 20 vCPU-hours."]}}